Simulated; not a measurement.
{"formula": "BaCu4VO(PO4)4", "space_group": "P42_12", "property": "altermagnetism and spin splitting", "method": {"name": "r²SCAN+U (U = 3 eV on Cu and 1 eV on V)", "program": "dft", "known_error": "Its classing of a given order agreed with a second analysis for all 137 antiferromagnets in our tests, so it is as sure as the calculated order and structure."}, "notes": ["These values belong to the calculated collinear order, which may well not be the real one, and another order would have others.", "The remaining notes are on the crystal's structure and ground state.", "In our tests on ten oxides and oxychlorides of divalent Cu, the gap in r²SCAN with a U missed measured ones by 0.4 eV on average, and was from 1.0 too narrow to 0.4 too wide.", "r²SCAN+U can choose the wrong magnetic order, or give one to a crystal that really has none."], "values": {"is_altermagnet": false, "largest_spin_moment_within_a_sphere_μB": 0.73, "best_other_order_less_best_altermagnet_meV_per_magnetic_atom": -2.0}, "structure": {"cell": {"a": 9.564, "c": 7.183}, "sites": [["Ba", "2a", 0, 0, 0], ["Cu", "8g", 0.0165, 0.2664, 0.403], ["V", "2c", 0, 0.5, 0.9795], ["P", "8g", 0.1864, 0.7218, 0.7383], ["O", "2c", 0, 0.5, 0.2074], ["O", "8g", 0.0982, 0.6693, 0.9014], ["O", "8g", 0.1201, 0.8408, 0.2717], ["O", "8g", 0.1328, 0.653, 0.5533], ["O", "8g", 0.1585, 0.1836, 0.2431]], "relaxed_in": "r²SCAN+U (U = 3 eV on Cu and 1 eV on V)", "starting_structure": "a measured one from the Crystallography Open Database"}, "ground_state": {"method": "r²SCAN+U", "program": "dft", "energy_above_hull_meV_per_atom": 0, "magnetic_order": "antiferromagnetic"}, "notes_on_the_results": {"notes": ["In the calculated order, spins are opposed in all of the Cu–Cu pairs at 3.17 Å and in half at 3.66 Å. The real crystal's pattern can be another.", "It isn't an altermagnet, since a translation takes one spin's atoms to the other's, which makes the two spins' bands the same at every k-point. Of the orders that were searched, the best altermagnet lies 2 meV per Cu or V atom higher. That compares the best order of each sort on the structure and k-points of the search's rougher runs, and so leaves out what each gains by relaxing."]}}